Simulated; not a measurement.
{"formula": "RbLi2H3", "space_group": "I4/mmm", "property": "band gap", "method": {"name": "HSE06, without phonons or spin–orbit coupling, but for the values that name the coupling", "program": "dft", "known_error": "In our tests on 150 semiconductors to which it gave 1 to 4 eV, HSE06 missed the measured gap by 0.3 eV on average, and was up to about 1 eV too narrow in ionic ones."}, "notes": ["HSE06's band edges were sought on its k-mesh, at points where the ground state's bands lie at or near their edges, and where its own levels pointed to a narrower gap. So a place that symmetry doesn't fix is usually taken from those bands, and is only rough.", "Coordinates of k are in the reciprocal axes of the conventional cell."], "values": {"band_gap_eV": 3.76, "gap_type": "indirect", "valence_top_at": "Γ", "conduction_bottom_at": "near k = (0.29, 0.29, 1)", "least_direct_gap_eV": 4.88, "least_direct_gap_at": "Γ", "band_gap_with_spin_orbit_eV": 3.76}, "structure": {"cell": {"a": 3.97, "c": 10.093}, "sites": [["Rb", "2a", 0, 0, 0], ["Li", "4e", 0, 0, 0.3097], ["H", "2b", 0, 0, 0.5], ["H", "4d", 0, 0.5, 0.25]], "relaxed_in": "r²SCAN", "starting_structure": "a calculated one from the Alexandria database"}, "ground_state": {"method": "r²SCAN", "program": "dft", "energy_above_hull_meV_per_atom": 29, "band_gap_eV": 3.41, "magnetic_order": "none"}, "notes_on_the_results": {"notes": ["Spin–orbit coupling doesn't change the gap in r²SCAN on this structure, and so is taken not to change HSE06's."]}, "run_times": {"this_property": ["HSE06 single point with band energies (6 atoms, 75 k-points, bands at 7 k-points): 7 s on 16 vCPUs (Intel Xeon).", "r²SCAN+SOC single point with band energies (6 atoms, 128 k-points, with a search for the band edges over many further k-points): 7 s on 16 vCPUs (Intel Xeon).", "Together these used 3.7 vCPU-minutes.", "Of these, the runs added for a study of the band edges with spin–orbit coupling (methods run: r²SCAN+SOC) used 1.9 vCPU-minutes.", "A calculation may also rest on runs that weren't added for it."]}}